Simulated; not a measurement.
{"formula": "Ba2SiO4", "space_group": "Pnma", "property": "point defect", "of": {"defect": "F on O's site", "site": ["O", "4c", 0.1941, 0.25, 0.4291]}, "method": {"name": "HSE06 supercell at one k-point, with the atoms relaxed from where r²SCAN left them after a search in PBEsol, and corrected for its size, with r²SCAN's changes of energy in a larger supercell of 112 atoms", "program": "VASP 6.6.1, with our DFT code for the band gap and the permittivities, and pydefect 0.10.1 for the correction", "known_error": "Twenty donors' levels were 0.13 eV from measured ones on average, but the eight deeper than 0.1 eV were 0.3 off and the worst 1.2; those tests had no larger supercell and no relaxation in the hybrid."}, "notes": ["Only the nearest neighbours are listed, so longer bonds may be left out. An element's sites are numbered in the order in which the structure lists them.", "The remaining notes are on the crystal's structure and ground state.", "The gap in r²SCAN is typically 20 to 30% too narrow, by our tests."], "caution": "Some of these results are doubtful; see the notes after them.", "values": {"host_band_gap_eV": 6.43, "stable_charges": [1, -1], "transition_levels": [{"charges": "+1/-1", "above_valence_band_eV": 4.84, "below_conduction_band_eV": 1.59}]}, "structure": {"cell": {"a": 7.521, "b": 5.802, "c": 10.257}, "sites": [["Ba", "4c", 0.0086, 0.25, 0.1943], ["Ba", "4c", 0.3389, 0.25, 0.9155], ["Si", "4c", 0.272, 0.25, 0.5794], ["O", "4c", 0.1941, 0.25, 0.4291], ["O", "4c", 0.4885, 0.25, 0.584], ["O", "8d", 0.1929, 0.0189, 0.6498]], "relaxed_in": "r²SCAN", "starting_structure": "a calculated one from the Materials Project"}, "ground_state": {"method": "r²SCAN", "program": "our DFT code", "energy_above_hull_meV_per_atom": 0, "magnetic_order": "none"}, "notes_on_the_results": {"notes": ["Charges from +1 to −1 were calculated, in a supercell of 56 atoms whose images lie 9.5 Å apart. There, at one mean-value k-point, away from Γ, VASP relaxed 42 defect structures with PBEsol, and then, with r²SCAN, the best at each charge that the defect held. A relaxation stops, often at its first step in the second functional, once it is predicted to gain under 4 meV more in the first or 8 meV in the second, and that gain is counted. One that runs out of steps may have up to 50 meV left. The size correction (after Kumagai and Oba) uses a static permittivity of 12.5 to 18.2 by axis. Each of three sites of O had its own search through the charges. The numbers here are for the site O1, on which the defect costs least in r²SCAN, to within 0.05 eV, at a charge of −1.", "VASP then relaxed the perfect cell and three of the defect's structures in HSE06, on the same lattice. The perfect cell's atoms moved by up to 0.02 Å, which gained 0.01 eV, and the defect's structures were given the same moves beforehand. The valence-band top is the perfect cell's highest level, moved by r²SCAN's step from its k-point to the true top. The gap of 6.43 eV is HSE06's by our DFT code on r²SCAN's structure, plus the 0.01 eV by which relaxing widened it at the cell's k-point.", "With r²SCAN, VASP also relaxed the states that are stable or nearly so in a larger supercell, of 112 atoms whose images lie 12.7 Å apart, and corrected them likewise. That changed their energies by −0.01 eV at +1, 0.00 eV at 0 and +0.01 eV at −1. HSE06 wasn't run in that cell, and its energies at those charges are given the same changes.", "As the Fermi level rises through the gap, the defect's charge goes from +1 to −1. (+1/−1) lies 4.84 eV above the valence-band top and 1.59 eV below the conduction-band bottom. It takes more than one electron at once (negative U), and there the charge 0 lies 0.30 eV higher.", "Counting from the valence-band top, the study from r²SCAN's energies, in HSE06's gap of 6.42 eV on r²SCAN's structure, has (+1/−1) at 4.86 eV.", "At a charge of +1, it has 1 Si at 1.73 Å, where O had 1 Si at 1.65 Å. At a charge of −1, it has 5 Ba at 2.46 to 2.88 Å, 2 O at 2.72 Å and 1 Si at 2.95 Å, where O had 1 Si at 1.65 Å, 2 O at 2.63 Å and 3 Ba at 2.67 to 2.91 Å, and lies 0.5 Å off the site, and one Si atom has moved 0.8 Å away from the defect's site.", "The defect's own relaxation in HSE06 gained 0.00 eV at +1, 0.01 eV at 0 and 0.02 eV at −1.", "The following capture's numbers are only for information, and aren't settled, since one of its two states isn't counted as stable. At a charge of −1 the defect can capture a hole from the valence-band top, which frees 4.54 eV. The atoms then move, by 3.7 amu^½ Å in mass-weighted distance, and give 1.34 eV to phonons, so the emission peaks at 3.21 eV. Of that relaxation, 0.41 eV is the correction for the cell's size, mostly for the ions' polarisation beyond it. The motion and its forces are only those within the cell. By the forces that set off that motion, the phonons' mean energy is 72 meV, and so the Huang–Rhys factor is 19. That makes the band 0.73 eV wide at half its height in the cold, and 0.78 eV at 300 K. The two states' parabolas cross 1.9 eV up, which is the classical barrier to capture without light. Any error in HSE06's gap passes into these energies. This capture is at the level (0/−1), 4.54 eV above the valence-band top and 1.89 eV below the conduction-band bottom. That isn't among the levels above, since the state at a charge of 0 misses being stable by 0.30 eV where it comes nearest. In that state, with one unpaired electron and 93% of the atoms' spin on one Si, one Ba and three O, it has 5 Ba at 2.54 to 3.00 Å, 1 Si at 2.62 Å and 3 O at 2.72 to 2.99 Å, where O had 1 Si at 1.65 Å, 3 O at 2.63 to 2.72 Å and 4 Ba at 2.67 to 3.11 Å, and lies 0.4 Å off the site.", "The levels on the other sites are only for information, and are from r²SCAN's energies in the first supercell, counted from HSE06's valence-band top. On O2 it costs 0.15 eV less in mid-gap, and has (+1/0) at 5.08 eV; (0/−1) at 5.12 eV; (−1/−2) at 6.27 eV. On O3 it costs 0.08 eV less in mid-gap, and has (+1/−1) at 5.06 eV.", "HSE06 often makes so wide a gap too narrow, by a few tenths of an eV or, in the widest, by over 2 eV, so levels may lie further from one edge or both than is given, and one just inside the true gap may be missed."]}, "run_times": {"this_property": ["Our DFT code, r²SCAN single point (28 atoms, 24 k-points): 45 s on 4 vCPUs (AMD EPYC 7571).", "Our DFT code, HSE06 single point with band energies (28 atoms, 18 k-points, bands at 7 k-points): 2.0 min on 16 vCPUs (AMD EPYC 9R45).", "Our DFT code, r²SCAN single point with band energies (28 atoms, 54 k-points, bands at 4 k-points): 20 s on 4 vCPUs (Intel Xeon 6975P-C).", "Our DFT code, r²SCAN DFPT Γ-point phonons, permittivity and Born charges with their ground state (28 atoms, 24 k-points, further k-points of its own for the field's response): 4.1 min on 4 vCPUs (Intel Xeon 6975P-C).", "pydefect, finite-size charge corrections, 51 runs: 2 to 6 s each on 4 vCPUs, summing to 2.2 min.", "Its runs, timed or not, include those on the perfect crystal, and the semilocal search for the defect's structures."]}}